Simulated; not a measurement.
{"formula": "Hf3SnO8", "space_group": "P2", "property": "point defect", "of": {"defect": "interstitial Hf"}, "method": {"name": "DD-RSH-CAM supercell at one k-point, with the atoms held where r²SCAN left them after a search in PBEsol, and corrected for its size", "program": "VASP 6.6.1, with our DFT code for the band gap and the permittivities, and pydefect 0.10.1 for the correction", "known_error": "This sort of defect wasn't checked systematically, but donors' levels deeper than 0.1 eV were 0.4 eV from measured ones on average, and anion vacancies' 0.2 eV."}, "notes": ["Charges from +4 to +2 were calculated, in a supercell of 96 atoms whose images lie 11.3 Å apart. There, at one mean-value k-point, away from Γ, VASP relaxed ten defect structures with PBEsol, and then, with r²SCAN, the best at each charge that the defect held. A relaxation stops, often at its first step in the second functional, once it is predicted to gain under 4 meV more in the first or 8 meV in the second, and that gain is counted. One that runs out of steps may have up to 50 meV left. The size correction (after Kumagai and Oba) uses a static permittivity of 17 to 21 by axis.", "Where Hf has a partly filled d or f shell, its levels are less sure, since its structures and spins come from semilocal functionals, and a hybrid too can misplace such a shell.", "Only its likeliest places were calculated, so a lower one may have been missed. Only the nearest neighbours are listed, so longer bonds may be left out.", "The remaining notes are on the crystal's structure and ground state.", "The gap in r²SCAN is typically 20 to 30% too narrow, by our tests."], "caution": "Some of these results are doubtful; see the notes after them.", "values": {"host_band_gap_eV": 6.81, "stable_charges": null, "transition_levels": [{"charges": "+4/+2", "above_valence_band_eV": 3.76, "below_conduction_band_eV": 3.04}, {"charges": "+2/+1", "above_valence_band_eV": null, "below_conduction_band_eV": null}, {"charges": "+1/0", "above_valence_band_eV": null, "below_conduction_band_eV": null}]}, "structure": {"cell": {"a": 4.882, "b": 5.728, "c": 5.217, "beta": 90.51}, "sites": [["Hf", "1a", 0, 0, 0], ["Hf", "1b", 0, 0.6424, 0.5], ["Hf", "1c", 0.5, 0.4998, 0], ["Sn", "1d", 0.5, 0.1474, 0.5], ["O", "2e", 0.2208, 0.7115, 0.83], ["O", "2e", 0.231, 0.9239, 0.329], ["O", "2e", 0.2729, 0.4225, 0.3251], ["O", "2e", 0.2752, 0.2105, 0.8249]], "relaxed_in": "r²SCAN", "starting_structure": "a calculated one from the Materials Project"}, "ground_state": {"method": "r²SCAN", "program": "our DFT code", "energy_above_hull_meV_per_atom": 34, "magnetic_order": "none"}, "notes_on_the_results": {"notes": ["VASP then ran DD-RSH-CAM on three of the defect's structures and on the perfect cell, with the atoms held. Those are the states that were stable in r²SCAN or might become so, with any other spin that lay lowest in PBEsol but that neither of the two could hold, and the hybrid hasn't tested any other charge. The valence-band top is the perfect cell's highest level, moved by r²SCAN's step from its k-point to the true top, and the gap of 6.8 eV is DD-RSH-CAM's by our DFT code. These values leave out spin–orbit coupling, which hardly changes the ground state's gap. DD-RSH-CAM's share of exact exchange falls from 100% at short range to 23% at long range, which is the inverse of the crystal's electronic permittivity, and is half way between at 0.3 Å. Where a band edge is made of d levels whose shell isn't full, DD-RSH-CAM's gap can be far too wide: by 1 to 3 eV in the monoxides from MnO to NiO (Liu et al., 2020, J. Phys.: Condens. Matter 32, 015502). In our tests it is 0.7 eV too wide in TiO₂, whose shell is empty, and in LiCoO₂, whose cobalt has no moment, it is 6.5 eV where HSE06 gives 4.2.", "The study in r²SCAN has these doubts. Whether a charge more negative than +2 is stable isn't known, since that turns on an energy that this method can't give. The hybrid ran only on its structures, so a level beside a charge of +1 and 0 isn't settled here either.", "As the Fermi level rises through the gap, the defect's charge seems to go from +4 to +2, then +1, then 0. (+4/+2) lies 3.76 eV above the valence-band top and 3.04 eV below the conduction-band bottom. It takes more than one electron at once (negative U), and there the charge +3 lies 0.28 eV higher. (+2/+1) isn't settled: at a charge of +1, its electron might trap itself in so polar a crystal, and no distortion that would trap it was calculated. (+1/0) isn't settled: at a charge of +1, its electron might trap itself in so polar a crystal, and no distortion that would trap it was calculated. It isn't known whether the defect can turn negative.", "Counting from the valence-band top, the study from r²SCAN's energies, in HSE06's gap of 5.5 eV, has (+4/+2) at 2.99 eV; (+2/+1) not settled; (+1/0) not settled. That puts (+4/+2) 2.52 eV below HSE06's conduction-band bottom. Not all of that study's levels are settled.", "At a charge of +4, it has 6 O at 1.99 to 2.09 Å. At a charge of +2, it has 6 O at 2.01 to 2.24 Å."]}, "run_times": {"this_property": ["Our DFT code, r²SCAN DFPT permittivity and Born charges with their ground state (12 atoms, 72 k-points, further k-points of its own for the field's response): 1.8 min on 4 vCPUs (AMD EPYC 7R43).", "Our DFT code, RPA@r²SCAN dielectric matrix at one q-point with its ground state (12 atoms, 4 k-points, 1,310 empty bands, 150 eV screening cutoff): 55 s on 16 vCPUs (Intel Xeon).", "Our DFT code, DD-RSH-CAM single point (12 atoms, 36 k-points): 53 s on 16 vCPUs (AMD EPYC).", "Our DFT code, DD-RSH-CAM's screened stand-in single point with band energies (12 atoms, 36 k-points, bands at 2 k-points): 73 s on 16 vCPUs (AMD EPYC).", "Our DFT code, r²SCAN single point (12 atoms, 72 k-points): 16 s on 4 vCPUs (Intel Xeon Platinum 8488C).", "Our DFT code, HSE06 single point with band energies (12 atoms, 36 k-points, bands at 2 k-points): 48 s on 16 vCPUs (AMD EPYC).", "Our DFT code, r²SCAN single point with band energies (12 atoms, 128 k-points, bands at 4 k-points): 18 s on 4 vCPUs (Intel Xeon 6975P-C).", "Our DFT code, r²SCAN DFPT Γ-point phonons, permittivity and Born charges with their ground state (12 atoms, 72 k-points, further k-points of its own for the field's response): 28 s on 16 vCPUs (AMD EPYC).", "pydefect, finite-size charge corrections, 16 runs: 2 to 3 s each on 4 vCPUs, summing to 34 s.", "Its runs, timed or not, include those on the perfect crystal, and the semilocal search for the defect's structures."]}}